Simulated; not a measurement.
{"formula": "K11LiMn4O16", "space_group": "I-42m", "property": "a calculation that gave no result", "of": {"calculation": "magnetocrystalline anisotropy", "settings": {"functional": "r2SCAN", "self-consistent": false}}, "method": {"name": "magnetocrystalline anisotropy, for the crystal as relaxed in r²SCAN+U (U = 1.7 eV on Mn)", "program": "dft"}, "notes": ["The remaining notes are on the crystal's structure and ground state.", "In our tests on oxides, the gap in r²SCAN with a U missed measured ones by 0.5 eV on average, and was about as often too wide as too narrow.", "r²SCAN+U can choose the wrong magnetic order, or give one to a crystal that really has none."], "caution": "The crystal's structure or ground state is in some doubt; see the notes after the results.", "structure": {"cell": {"a": 7.876, "c": 17.187}, "sites": [["K", "2a", 0, 0, 0], ["K", "4c", 0, 0.5, 0], ["K", "4d", 0, 0.5, 0.25], ["K", "4e", 0, 0, 0.2123], ["K", "8i", 0.197, 0.197, 0.3776], ["Li", "2b", 0, 0, 0.5], ["Mn", "8i", 0.2415, 0.2415, 0.1254], ["O", "8i", 0.1428, 0.1428, 0.5612], ["O", "8i", 0.21, 0.21, 0.7189], ["O", "16j", 0.0315, 0.2769, 0.1129]], "relaxed_in": "r²SCAN+U (U = 1.7 eV on Mn)", "starting_structure": "a measured one from the Crystallography Open Database"}, "ground_state": {"method": "r²SCAN+U", "program": "dft", "energy_above_hull_meV_per_atom": 7, "magnetic_order": "antiferromagnetic", "kind_of_order_is_decided_in_this_method": false}, "notes_on_the_results": {"notes": ["The anisotropy is not settled, since the spins' response to spin–orbit coupling comes out unstable. An unstable response may be the method's fault, or the calculated collinear order may be no minimum.", "The remaining notes are on the crystal's structure and ground state.", "The magnetic order is undecided, since the lowest states are too close to rank with confidence.", "The gap depends on the order: in r²SCAN+U and on the same k-points, another state, with a net moment of 4.0 μB per formula unit, has a gap that is 0.13 eV narrower."]}, "run_times": {"this_calculation": ["r²SCAN single point with force-theorem magnetic anisotropy, stopped by an error, 3 runs (32 atoms, 16 k-points, spin-polarised): 96 s to 2.9 min each on 16 vCPUs (AMD EPYC), summing to 6.4 min."]}}